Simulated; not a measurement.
{"formula": "La4AuGeO", "space_group": "Cmcm", "property": "electric field gradients and quadrupole couplings", "method": {"name": "r²SCAN", "program": "dft", "known_error": "These runs use's own PAW data, which differ from the ground state's."}, "notes": ["The gradients are for atoms at rest. Vzz is the tensor's principal value of largest size. A coupling is the size of eQVzz/h, for the isotope's tabulated quadrupole moment Q (Stone, IAEA, INDC(NDS)-0833, 2021). A site's number counts its element's sites in the structure's order.", "Spin–orbit coupling is left out, which can move the gradients at and beside Au. In our tests it moved some heavy elements' by next to nothing, and Bi's in Bi₂Se₃ by over half."], "caution": "Some of these results are doubtful; see the notes after them.", "structure": {"cell": {"a": 6.902, "b": 15.969, "c": 6.895}, "sites": [["La", "4c", 0, 0.0652, 0.25], ["La", "4c", 0, 0.4294, 0.25], ["La", "8d", 0.25, 0.25, 0], ["Au", "4c", 0, 0.8821, 0.25], ["Ge", "4c", 0, 0.6171, 0.25], ["O", "4c", 0, 0.2488, 0.25]], "relaxed_in": "r²SCAN", "starting_structure": "a calculated one from the Alexandria database"}, "values": {"sites": {"La1": {"Vzz_1e21_V_per_m2": 5.66, "asymmetry": 0.74, "isotope": "139La", "quadrupole_coupling_size_MHz": 28.2, "highest_NQR_line_MHz": 5.69}, "La2": {"Vzz_1e21_V_per_m2": -2.16, "asymmetry": 0.34, "isotope": "139La", "quadrupole_coupling_size_MHz": 10.8, "highest_NQR_line_MHz": 2.28}, "La3": {"Vzz_1e21_V_per_m2": -15.1, "asymmetry": 0.29, "isotope": "139La", "quadrupole_coupling_size_MHz": 75.0, "highest_NQR_line_MHz": 15.9}, "Au": {"Vzz_1e21_V_per_m2": 36.5, "asymmetry": 0.01, "Vzz_axis": "along b (towards a neighbouring La)", "isotope": "197Au", "quadrupole_coupling_size_MHz": 482, "highest_NQR_line_MHz": 241}, "Ge": {"Vzz_1e21_V_per_m2": -6.98, "asymmetry": 0.08, "isotope": "73Ge", "quadrupole_coupling_size_MHz": 33.1, "highest_NQR_line_MHz": 5.51}, "O": {"Vzz_1e21_V_per_m2": 4.61, "asymmetry": 0.01, "isotope": "17O", "quadrupole_coupling_size_MHz": 2.85, "highest_NQR_line_MHz": 0.856}}}, "ground_state": {"method": "r²SCAN", "program": "dft", "energy_above_hull_meV_per_atom": 68, "magnetic_order": "none"}, "notes_on_the_results": {"notes": ["By Löwdin's projections in the DFT code, Au's d orbitals hold 9.54 electrons, and dxy + dx²−y² − (dxz + dyz)/2 − dz² is +0.06, with z along the axis of Vzz. These counts move charge from anions to cations, so they compare only between sites with like neighbours, and to about 0.03 electron. A positive imbalance makes Vzz more positive, but uneven p orbitals, which aren't counted, often outweigh it.", "The gradient at Au is less sure than the known error says. Those of linear gold(I) were 11 to 38% too small, and those of square-planar gold(III) up to 1.9 mm/s off, most of all where the measured one is near zero.", "At La1, La2, La3, Ge and O, a coarser mesh of k-points may change the gradient by up to a quarter, or by 0.04 × 10²¹ V/m² where it is small."]}, "run_times": {"this_property": ["r²SCAN single point with electric field gradients (14 atoms, 504 k-points): 82 s on 4 vCPUs (Intel Xeon).", "r²SCAN single point with electric field gradients on a coarser k-mesh as a check (14 atoms, 256 k-points): 70 s on 4 vCPUs (Intel Xeon).", "r²SCAN single point (14 atoms, 256 k-points): 20 s on 16 vCPUs (AMD EPYC).", "Together these used 15 vCPU-minutes."]}}